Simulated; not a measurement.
{"formula": "KNaNdTaO5", "space_group": "P4/nmm", "property": "Seebeck coefficient against doping and temperature", "of": {"carriers": "electrons"}, "method": {"name": "Boltzmann equation at a constant relaxation time, on r²SCAN's bands with spin–orbit coupling", "program": "VASP 6.6.1 and BoltzTraP2 26.3.1", "known_error": "In our only tests with gaps over 1 eV in r²SCAN, on three oxides and TiCoSb, whose gaps reach 2.2 eV, it fell short of all 14 measured coefficients, typically by a third."}, "notes": ["The bands are VASP's, with its own PAW files, since our DFT code can't give spin–orbit coupling with the PAW files that we made to hold 4f in the core. So their gap without the coupling can differ from the ground state's.", "BoltzTraP2 interpolated the bands from 67 k-points that symmetry leaves distinct, and misses further points near the edges by about 1 meV.", "Each mass is that of one parabolic band with as many electrons and the same conductivity or Seebeck coefficient.", "The values without an axis are for grains of all orientations side by side.", "While one sign of carrier conducts, the coefficient depends on how the relaxation time changes with energy, and not on its length. The second set of values has scattering in proportion to the density of states, which in doped crystals missed measurements by more, nearly always falling short, and sometimes had the wrong sign.", "The highest power factor is sought among the dopings of 10¹⁷ to 10²¹ per cm³ that give the coefficient the carriers' own sign, and leave the Fermi level within 0.5 eV of the gap.", "Doping only moves the Fermi level in the static crystal's bands, which is crude at 10²¹ per cm³. Phonon drag and polarons are left out, and whether the crystal can be so doped or so heated isn't calculated.", "The remaining notes are on the crystal's structure and ground state.", "Nd is calculated as trivalent, with its 4f electrons held in the core, so their moment and levels are left out. Its PAW file is pslibrary's, regenerated with an added f projector that was set by agreement with VASP.", "The gap in r²SCAN is usually too narrow, but the 4f levels that are left out, above all Pr's and Tb's, can really lie inside a wide gap, and make the real one narrower still.", "The ground state's values with spin–orbit coupling are our DFT code's without it, plus the changes that VASP finds in r²SCAN, since our DFT code can't add it with our PAW files that hold 4f electrons in the core."], "values": {"net_doping_per_cm3": [1e+18, 1e+19, 1e+20, 1e+21], "seebeck_coefficient_microvolt_per_K": {"300 K": [-488, -292, -119, -23], "600 K": [-576, -379, -190, -49], "900 K": [-626, -428, -234, -74]}, "seebeck_coefficient_with_scattering_by_density_of_states_microvolt_per_K": {"300 K": [-439, -246, -87, -14], "600 K": [-529, -333, -149, -29], "900 K": [-579, -382, -191, -46]}, "seebeck_coefficient_by_axis_microvolt_per_K": {"a": {"300 K": [-488, -292, -119, -28], "600 K": [-577, -379, -191, -55], "900 K": [-629, -431, -238, -80]}, "c": {"300 K": [-489, -294, -120, 7], "600 K": [-574, -376, -185, -9], "900 K": [-613, -415, -218, -36]}}, "conductivity_over_relaxation_time_1e18_per_ohm_m_s": {"300 K": [0.031, 0.31, 3.0, 25], "600 K": [0.03, 0.3, 2.9, 25], "900 K": [0.029, 0.29, 2.8, 24]}, "conductivity_over_relaxation_time_by_axis_1e18_per_ohm_m_s": {"a": {"300 K": [0.037, 0.37, 3.6, 32], "600 K": [0.036, 0.36, 3.5, 32], "900 K": [0.035, 0.35, 3.4, 31]}, "c": {"300 K": [0.018, 0.18, 1.8, 11], "600 K": [0.018, 0.18, 1.8, 10], "900 K": [0.017, 0.17, 1.6, 9.9]}}, "fermi_level_above_the_conduction_band_bottom_eV": {"300 K": [-0.08, -0.02, 0.07, 0.36], "600 K": [-0.22, -0.1, 0.05, 0.35], "900 K": [-0.38, -0.19, 0.0, 0.34]}, "conductivity_mass_in_electron_masses": {"300 K": [0.92, 0.92, 0.93, 1.1], "600 K": [0.94, 0.95, 0.96, 1.1], "900 K": [0.98, 0.98, 0.99, 1.2]}, "seebeck_mass_in_electron_masses": {"300 K": [0.96, 0.96, 0.96, 0.77], "600 K": [0.95, 0.95, 0.94, 0.82], "900 K": [0.93, 0.93, 0.92, 0.85]}, "highest_power_factor_over_relaxation_time_1e10_W_per_m_K2_s": {"300 K": 4.3, "600 K": 11, "900 K": 18}, "doping_at_that_power_factor_per_cm3": {"300 K": 8e+19, "600 K": 2e+20, "900 K": 3e+20}, "seebeck_coefficient_at_that_power_factor_microvolt_per_K": {"300 K": -131, "600 K": -144, "900 K": -154}, "gap_of_these_bands_eV": 3.96}, "structure": {"origin_choice": 2, "cell": {"a": 5.742, "c": 8.246}, "sites": [["K", "2a", 0.75, 0.25, 0], ["Na", "2c", 0.25, 0.25, 0.2409], ["Nd", "2b", 0.75, 0.25, 0.5], ["Ta", "2c", 0.25, 0.25, 0.7431], ["O", "2c", 0.25, 0.25, 0.9664], ["O", "8j", 0.0201, 0.0201, 0.6726]], "relaxed_in": "r²SCAN", "starting_structure": "a calculated one from the Materials Project"}, "ground_state": {"method": "r²SCAN", "program": "our DFT code", "energy_above_hull_meV_per_atom": 0, "magnetic_order_without_4f_moments": "none"}, "notes_on_the_results": {"notes": ["The bands have a gap of 3.96 eV, against a gap of 3.96 eV without spin–orbit coupling. The 4f electrons of Nd are held in the core. That leaves out their moments, which would scatter the carriers, and their levels, which may lie in the gap and trap them.", "Within 0.3 eV of their bottom, the conduction bands have minima at Z (one valley). Valleys with a barrier of under 15 meV between them count as one."]}, "run_times": {"this_property": ["VASP, r²SCAN single point, 2 runs (18 atoms): 3.3 min (36 k-points, light settings) and 6.2 min (72 k-points) on 4 vCPUs (AMD EPYC).", "VASP, r²SCAN single point with band energies (18 atoms, 36 k-points, bands at 85 k-points): 6.3 min on 16 vCPUs (AMD EPYC).", "VASP, r²SCAN+SOC single point with band energies, 3 runs (18 atoms, 36 k-points): from 11 min (bands at 3 k-points) to 23 min (bands at 24 k-points) on 16 vCPUs, summing to 55 min.", "BoltzTraP2, band interpolation and Boltzmann transport (18 atoms, 13 bands, 67 irreducible k-points): 7 s on 4 vCPUs (AMD EPYC).", "BoltzTraP2, band interpolation and search for valleys (18 atoms, 13 bands, 67 irreducible k-points): 3 s on 4 vCPUs (AMD EPYC).", "Together these used 17 vCPU-hours."]}}